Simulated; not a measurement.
{"formula": "V2F7", "space_group": "C2/c", "property": "surface energy and band edges", "of": {"face": "(0 0 1)", "termination": "half a plane of V, with 2 F at 0.31 Å beneath it as cut"}, "method": {"name": "r²SCAN+U (U = 1 eV on V) on a slab", "program": "dft"}, "notes": ["The cut leaves half of one plane on each side, and a face that ends in a whole plane can have very different values.", "The cut breaks 14.1 V–F (1.74 to 1.95 Å) bonds per nm², for the two new faces together.", "In the slab, the orbitals that have a U started from the crystal's own filling. The free atoms were slightly shaken. The outer ions' other fillings weren't searched, and one may lie lower.", "The slab is bare and stoichiometric. A learned potential (PET-OMat) chose its cut and starting positions, from which r²SCAN+U relaxed it, with its middle held.", "The remaining notes are on the crystal's structure and ground state.", "In our tests on five chlorides and bromides, the gap in r²SCAN with a U was up to 1.5 eV too narrow. We have tested no fluoride, whose gap may be several eV too narrow.", "r²SCAN+U can choose the wrong magnetic order, or give one to a crystal that really has none.", "With a U, an order of the d orbitals can distort a crystal far more than it really does."], "caution": "Some of these results are doubtful; see the notes after them.", "values": {"surface_energy_J_per_m2": null, "ionisation_energy_eV": null, "electron_affinity_eV": null}, "structure": {"cell": {"a": 12.975, "b": 6.544, "c": 7.307, "beta": 123.98}, "sites": [["V", "4a", 0, 0, 0], ["V", "4c", 0.25, 0.25, 0], ["F", "4e", 0, 0.0992, 0.25], ["F", "8f", 0.1229, 0.2018, 0.0545], ["F", "8f", 0.1312, 0.1923, 0.6933], ["F", "8f", 0.2098, 0.4932, 0.4532]], "relaxed_in": "r²SCAN+U (U = 1 eV on V)", "starting_structure": "a calculated one from the Materials Project", "slab": {"atoms": 72, "thickness_A": 12.1, "surface_cell": {"a": 7.27, "b": 11.77, "gamma": 96.7}}}, "ground_state": {"method": "r²SCAN+U", "program": "dft", "energy_above_hull_meV_per_atom": 7, "magnetic_order": "antiferromagnetic"}, "notes_on_the_results": {"notes": ["Those differ slightly, which adds to the error of any difference between the runs, and can by itself fail a check.", "The slab, or the cell that it's set against, may not have kept the crystal's state of spins and orbitals, since the slab has under a quarter of that cell's gap. So its figures are unreliable, and none is given as a value.", "The remaining notes are on the crystal's structure and ground state.", "The crystal's relaxation began in space group Imma with 18 atoms in the primitive cell, and didn't keep that symmetry."], "on_the_method": {"known_error": "None applies, since it gives no value."}}, "run_times": {"this_property": ["The learned potential PET-OMat, first guess at the structure, which DFT may not use (18 atoms): 7 s on 4 vCPUs (AMD EPYC).", "The learned potential PET-OMat, screening and relaxations of candidate slabs, 4 runs: from 2.8 min (at most 96 atoms, 1 face) to 9.5 min (at most 96 atoms, 12 faces) on 16 vCPUs, summing to 19 min.", "r²SCAN+U single point, 29 runs (spin-polarised): from 6 s (18 atoms, 45 k-points) to 39 min (54 atoms, 64 k-points, cell with vacuum) on 16 vCPUs, summing to 2.7 h.", "r²SCAN+U relaxation in a fixed cell, 18 runs (spin-polarised): from 17 s (18 atoms, 48 k-points, 5 steps) to 16 min (72 atoms, 6 k-points, cell with vacuum, 14 steps) on 16 vCPUs, summing to 77 min.", "r²SCAN+U single point with band energies (54 atoms, 16 k-points, bands at 20 k-points, spin-polarised, cell with vacuum): 4.0 min on 16 vCPUs (Intel Xeon).", "r²SCAN+U single point with band energies (18 atoms, 30 k-points, bands at 1 k-point, spin-polarised): 26 s on 4 vCPUs (Intel Xeon).", "r²SCAN+U relaxation in a fixed cell (36 atoms, 9 k-points, spin-polarised, cell with vacuum, 15 steps): 35 min on 16 vCPUs (Intel Xeon).", "HSE06 single point with band energies (18 atoms, 30 k-points, bands at 3 k-points, spin-polarised): 55 s on 16 vCPUs (AMD EPYC).", "HSE06 single point (36 atoms, 12 k-points, spin-polarised, cell with vacuum): 3.5 h on 16 vCPUs (Intel Xeon).", "Together these used 135 vCPU-hours.", "These runs were for 7 cuts of its faces together."]}}